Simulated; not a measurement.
{"formula": "Ba12PtAu5", "space_group": "C2/m", "property": "orbital make-up of the electronic states", "method": {"name": "r²SCAN+rVV10, with Löwdin's projections of the states", "program": "our DFT code", "known_error": "In our tests on 61 crystals, our DFT code and VASP agreed within 0.05 eV on a centre and 1 point on a share nine times in ten, but another choice of orbitals often changes a share by 10 to 60% of itself, and typically moves a centre by 0.1 eV, or by 0.3 for an early metal's d and 0.7 for a metal's p."}, "notes": ["Our DFT code projects the states on free atoms' orbitals, made orthogonal by Löwdin's method, and our own script averages over energy, so counts and shares are approximate.", "The values leave out spin–orbit coupling.", "The remaining notes are on the crystal's structure and ground state.", "r²SCAN+rVV10 can give a metal moments that are too large, or that the real one lacks, and can choose the wrong order."], "caution": "Some of these results are doubtful; see the notes after them.", "values": {"filled_shells": null, "shares_at_the_fermi_level_percent": null}, "structure": {"cell": {"a": 8.11, "b": 14.044, "c": 15.209, "beta": 100.22}, "sites": [["Ba", "4i", 0.1272, 0, 0.3818], ["Ba", "4i", 0.2818, 0, 0.8844], ["Ba", "8j", 0.1987, 0.1601, 0.1155], ["Ba", "8j", 0.1264, 0.3335, 0.3785], ["Pt", "2a", 0, 0, 0], ["Au", "2d", 0, 0.5, 0.5], ["Au", "4g", 0, 0.3333, 0], ["Au", "4h", 0, 0.168, 0.5]], "relaxed_in": "r²SCAN+rVV10", "starting_structure": "a calculated one from the Alexandria database"}, "ground_state": {"method": "r²SCAN+rVV10", "program": "our DFT code", "energy_above_hull_meV_per_atom": 19, "magnetic_order": "ferromagnetic", "kind_of_order_is_decided_in_this_method": false}, "notes_on_the_results": {"notes": ["A run for this analysis departs from the ground state's: a moment differs by 1.07 μB. So one of the two isn't converged, or they are in different states. For that reason its figures, which follow, don't count as the crystal's values. Filled states per atom, of the shells that this analysis covers, with their centre, and in brackets their mean energies around the 10% and the 90% mark: Ba 5p, 6.0 electrons at −14.52 eV (−14.72 to −14.32); Pt 5d, 9.5 electrons at −3.17 eV (−3.22 to −3.09); Au 5d, 9.8 electrons at −4.96 eV (−5.08 to −4.85). Energies are from the Fermi level, and states are counted down to −12 eV, or −17 for Ba 5p. A shell may have gaps between its marks, and a little weight in a distant band can pull either one far out.", "A run for this analysis departs from the ground state's: a moment differs by 1.07 μB. So one of the two isn't converged, or they are in different states. For that reason its figures, which follow, don't count as the crystal's values. States at the Fermi level, per eV and per atom of each element: Ba 5d 0.801, Pt 5d 0.038 and Au 5d 0.023. So the states there are 68% Ba 5d, 1% Au 5d and 31% in other orbitals. The d shell of Ba is wide enough to take in part of its neighbours' states, so its share can be too high. All the states, of both spins, per eV and atom: 0.786 at the Fermi level. Below it they average 0.717 over 0.3 eV and 0.596 over 1.5 eV, and above it 1.043 and 1.593. Within 1.5 eV of the Fermi level, and averaged over about 0.1 eV, that density is highest (2.46) at +1.10 eV, and stays above half of that from +0.48 to +1.43 eV. It is lowest (0.18) at the lower end of that range."]}, "run_times": {"this_property": ["Our DFT code, r²SCAN+rVV10 single point with density of states, 4 runs (18 atoms, 500-point k-mesh for the density of states, spin-polarised): from 8.2 min (75 k-points) to 22 min (256 k-points) on 16 vCPUs (AMD EPYC), summing to 57 min.", "Of these, the runs added for the analysis of the shells (methods run: r²SCAN+rVV10) used 8.1 vCPU-hours.", "Of these, the runs added for the analysis of the Fermi level (methods run: r²SCAN+rVV10) used 7.2 vCPU-hours.", "A calculation may also rest on runs that weren't added for it."]}}